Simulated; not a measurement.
{"formula": "Mg3AgBi", "space_group": "P2_1/m", "property": "plasma frequency and Fermi velocity", "method": {"name": "r²SCAN", "program": "The DFT code and BoltzTraP2 26.3.1", "known_error": "In our tests on 28 metals, its plasma frequencies missed the measured ones by 13% in the median and were mostly too high, most of all in the magnets Fe and FeSn, at 1.7 and 2.6 times the measured."}, "notes": ["BoltzTraP2 interpolated the bands from 1776 irreducible k-points. The sums over the Fermi surface are at 300 K, without spin–orbit coupling. The plasma frequency is Drude's, unscreened. All electrons are taken to have one mean free path λ, which isn't calculated. Correlations that make electrons heavier are left out."], "structure": {"cell": {"a": 7.396, "b": 4.482, "c": 7.53, "beta": 109.93}, "sites": [["Mg", "2e", 0.0085, 0.25, 0.1962], ["Mg", "2e", 0.3371, 0.25, 0.9522], ["Mg", "2e", 0.6723, 0.25, 0.3739], ["Ag", "2e", 0.0705, 0.25, 0.6082], ["Bi", "2e", 0.6804, 0.25, 0.7856]], "relaxed_in": "r²SCAN", "starting_structure": "a calculated one from the Alexandria database"}, "values": {"plasma_frequency_eV": 4.75, "rms_fermi_velocity_1e5_m_per_s": 7.89, "resistivity_times_mean_free_path_1e-16_ohm_m2": 18.0, "lowest_plasma_frequency_eV": 3.88, "highest_plasma_frequency_eV": 5.37, "resistivity_times_mean_free_path_along_best_axis_1e-16_ohm_m2": 14.6, "resistivity_times_mean_free_path_along_worst_axis_1e-16_ohm_m2": 25.4}, "ground_state": {"method": "r²SCAN", "program": "dft", "energy_above_hull_meV_per_atom": 107, "magnetic_order": "none"}, "notes_on_the_results": {"notes": ["The plasma frequency is 5.37 eV at 16° from a, 4.89 along b and 3.88 at 16° from the normal to the ab plane, with a root mean square of 4.75. On their own k-mesh, these sums have 0.33 states per eV and atom at the Fermi level.", "The resistivity times λ is 14.6 × 10⁻¹⁶ Ω m² at 12° from a, 17.2 along b and 25.4 at 12° from the normal to the ab plane, with a harmonic mean of 18.0."]}, "run_times": {"this_property": ["r²SCAN single point with band energies, 7 runs (10 atoms, 210 k-points): from 15 s (bands at 320 k-points) to 57 s (bands at 1,776 k-points) on 16 vCPUs (Intel Xeon), summing to 3.1 min.", "BoltzTraP2, band interpolation and Boltzmann transport, 4 runs (10 atoms, 4 bands): from 7 s (250 irreducible k-points) to 17 s (1,776 irreducible k-points) on 4 vCPUs (Intel Xeon), summing to 40 s.", "Together these used 53 vCPU-minutes."]}}